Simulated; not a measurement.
{"formula": "Ca3In2Bi4", "space_group": "Pnnm", "property": "relaxed structure and formation energy", "method": {"name": "r²SCAN+rVV10", "program": "our DFT code"}, "notes": ["A learned potential took the relaxation's first steps, and DFT finished it. No distortion of lower symmetry was looked for, except any that an order of spins or orbitals brings, so the crystal may be unstable against one.", "The values with spin–orbit coupling rest on a further run, with no atom moved. All the others leave it out. In our tests on six compounds, our DFT code and VASP differed by 0.01 eV per atom on average in the coupling's effect on the formation energy.", "The hull is built from a list of measured and predicted phases of these elements, in the same method. Most of those were relaxed by a learned potential and then loosely by DFT, which in a few left the potential's cell as it was.", "Without spin–orbit coupling, which lowers free atoms of Tl, Pb, Bi and Po, the cohesive energy is too high.", "A label such as Ca1 counts that element's sites, in the structure's order.", "The formation energy is relative to fcc Ca, fcc In and rhombohedral Bi.", "Our list of phases has no other structure of this formula, so none was compared."], "caution": "Some of these results are doubtful; see the notes after them.", "structure": {"cell": {"a": 7.034, "b": 17.228, "c": 4.795}, "sites": [["Ca", "2a", 0, 0, 0], ["Ca", "4g", 0.3002, 0.194, 0], ["In", "4g", 0.1459, 0.4101, 0], ["Bi", "4g", 0.2108, 0.824, 0], ["Bi", "4g", 0.2673, 0.5742, 0]], "relaxed_in": "r²SCAN+rVV10", "before_relaxation": {"source": "a calculated one from the Alexandria database", "space_group": "Pnnm", "cell": {"a": 7.073, "b": 17.287, "c": 4.919}, "sites": [["Ca", "2a", 0, 0, 0], ["Ca", "4g", 0.3067, 0.1944, 0], ["In", "4g", 0.1474, 0.4098, 0], ["Bi", "4g", 0.205, 0.8233, 0], ["Bi", "4g", 0.273, 0.5767, 0]]}}, "values": {"formation_energy_eV_per_atom": -0.676, "energy_above_hull_meV_per_atom": 4, "cohesive_energy_eV_per_atom": 3.13, "band_gap_eV": 0.0, "states_at_fermi_level_per_eV_per_atom": 0.03, "unenhanced_sommerfeld_coefficient_mJ_per_K2_per_mol_of_atoms": 0.07, "density_g_per_cm3": 6.78, "volume_Å3_per_atom": 32.28, "magnetic_order": "none", "formation_energy_with_spin_orbit_eV_per_atom": -0.665, "band_gap_with_spin_orbit_eV": 0.0, "states_at_fermi_level_with_spin_orbit_per_eV_per_atom": 0.1, "dimensions_of_bonding": 3, "is_polar": false, "nearest_neighbours_Å": {"In–Bi": 2.92, "Ca–Bi": 3.17}, "neighbours": {"Ca1": "6 Bi (4 at 3.17 and 2 at 3.37 Å) and 4 In at 3.79 Å", "Ca2": "6 Bi at 3.20 to 3.61 Å and 3 In (2 at 3.86 and 1 at 3.88 Å)", "In": "4 Bi (1 at 2.92, 1 at 2.95 and 2 at 2.99 Å), 1 In at 3.71 Å and 5 Ca (2 at 3.79, 2 at 3.86 and 1 at 3.88 Å)", "Bi1": "2 In at 2.99 Å and 5 Ca at 3.28 to 3.61 Å", "Bi2": "2 In at 2.92 and 2.95 Å and 4 Ca (2 at 3.17 and 2 at 3.20 Å)"}, "shortest_distances_of_other_pairs_Å": {"Ca–Ca": 3.95}, "lowest_mixture_of_other_formulas": [{"formula": "Ca5In2Bi6", "space_group": "Pbam", "share_of_atoms": 0.722, "formation_energy_eV_per_atom": -0.781, "structure_is_by_analogy": true}, {"formula": "CaIn2Bi2", "space_group": "P6_3/mmc", "share_of_atoms": 0.278, "formation_energy_eV_per_atom": -0.416, "structure_is_by_analogy": true}], "energy_above_that_mixture_meV_per_atom": 4}, "notes_on_the_results": {"notes": ["The states at the Fermi level are averaged over about 0.1 eV. Its bands overlap so little that this average may be what gives it most of them, so they and the Sommerfeld coefficient are only rough.", "The relaxed crystal is itself among the listed phases, one built by analogy with a form of Ca₃In₂As₄.", "No moments survive from a start with parallel spins.", "It has no gap, as the valence and conduction bands overlap, by at least 0.09 eV.", "With spin–orbit coupling it has no gap, as the valence and conduction bands overlap by at least 0.21 eV. Without it there is none, as they overlap by at least 0.09 eV. The two overlaps come from different k-points, so a change in them needn't all be the coupling's.", "Its bands, in r²SCAN+rVV10, touch or overlap only slightly, and that functional can close a real gap."], "on_the_method": {"known_error": "On compounds with a large volume per atom in our tests, it missed measured formation enthalpies by 0.06 eV per atom and volumes by 1.7% on average. Its competing phases and elements may have used any of our builds. Put on one zero, their energies agreed within 0.13 meV per atom in nine of ten, but about one magnetic run in fifty ended in another state."}}, "run_times": {"relaxation_and_ground_state": ["The learned potential PET-MAD, first guess at the structure, which DFT may not use (18 atoms): 16 s on 4 vCPUs (Intel Xeon).", "Our DFT code, r²SCAN+rVV10 single point (18 atoms, 16 k-points, spin-polarised): 25 s on 4 vCPUs (AMD EPYC).", "Our DFT code, r²SCAN+rVV10 single point, 3 runs (18 atoms): from 13 s (64 k-points, spin-polarised, light settings) to 22 s (64 k-points, light settings) on 16 vCPUs (AMD EPYC), summing to 50 s.", "Our DFT code, r²SCAN+rVV10 relaxation (18 atoms, 80 k-points, 6 steps): 32 s on 16 vCPUs (AMD EPYC).", "Our DFT code, r²SCAN+rVV10 single point with band energies, 3 runs (18 atoms, 80 k-points): from 9 s (bands at 7 k-points) to 36 s (bands at 110 k-points) on 16 vCPUs (AMD EPYC), summing to 60 s.", "Our DFT code, r²SCAN+rVV10 single point with density of states (18 atoms, 32 k-points, 256-point k-mesh for the density of states): 30 s on 16 vCPUs (AMD EPYC).", "Our DFT code, r²SCAN+rVV10+SOC single point with density of states (18 atoms, 32 k-points, 256-point k-mesh for the density of states): 53 s on 16 vCPUs (AMD EPYC).", "Our DFT code, r²SCAN+rVV10+SOC single point with band energies (18 atoms, 32 k-points, bands at 15 k-points): 32 s on 16 vCPUs (AMD EPYC).", "Together these used 71 vCPU-minutes."]}}